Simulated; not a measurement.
{"material": "monolayer PtSe₂ on TaSe₂", "family": "contacts to monolayer semiconductors", "design": {"channel": "PtSe2", "contact": "TaSe2", "face": null}, "system": "monolayer PtSe₂ on TaSe₂", "channel": "PtSe₂", "contact": "TaSe₂", "contact_structure": "2H", "contact_face": "(0001)", "method": "One unstrained sheet on a slab of the contact, relaxed in r²SCAN+rVV10 by our DFT code, with 0.1 eV of Gaussian smearing, from a structure that the learned potential PET-MAD had chosen and relaxed. The free sheet's HSE06 band edges, with spin–orbit shifts from r²SCAN in VASP, are placed by the electrostatic potential at the sheet's innermost atoms. The values are the cells' weighted mean.", "check_against_measurements": {"summary": "Against published spectra of 18 monolayers on clean conductors (such as those of Bruix et al.), hole barriers were 0.20 eV off (root mean square, and 0.64 at worst), and the change from one channel to another 0.13 eV off, while three monolayer transistors' electron barriers (Xing et al. and Liu et al.) were 0.16 to 0.63 eV under the calculated ones. The change from one contact to another is much less sure: in those spectra it was 0.23 eV off, no better than predicting no change (0.20), and in devices, mostly of thicker flakes that were calculated as one sheet, it was 0.34 eV off against 0.42, a gain that rests on one laboratory's series, with only 5 of 14 large calculated changes measured at half their size or more. One more measured contact gave no result, as its relaxation didn't settle. A later comparison, with one spectrum each of MoSSe, WSSe, PtTe₂, phosphorene, arsenene and PbI₂ (such as that of Sakano et al.), was worse: their hole barriers were 0.38 eV off (0.73 for phosphorene), and a change of channel 0.41 eV, against 0.73 for predicting none. Beyond those, only the dichalcogenides of Mo and W, PtSe₂, InSe and GaSe were compared. The other properties, the metallic compounds and most of the other contacts weren't.", "properties": {"electron barrier": {"bar": "missed, with an error of 0.23 eV in a change of contact in spectra, against 0.20 for predicting no change, though it met the bar in devices and, over all the spectra, for a change of channel", "least_change_taken_as_resolved": "0.45 eV"}, "hole barrier": {"bar": "missed, with an error of 0.23 eV in a change of contact in spectra, against 0.20 for predicting no change, though it met the bar in devices and, over all the spectra, for a change of channel", "least_change_taken_as_resolved": "0.45 eV"}}, "failed": {"a barrier's change between two contacts, against spectra": "an error in a change of 0.23 eV, against a bar of 0.40 and 0.20 for predicting no change, though it beat that against devices"}}, "limits": "This is an ideal, clean and static contact to an undoped sheet, unlike a metal that is evaporated straight onto one. The free sheet's edges are moved rigidly, which leaves out the contact's screening of the gap and the mixing of their states. Barriers read from transistors can be far lower. Only pure Fe, Co and Ni have spin, and no charge density wave is looked for, though a contact's free top layer can relax into one. The sheet can shift one thin slab's work function by up to about 0.3 eV.", "definitions": "The electron barrier is the sheet's conduction edge less the Fermi level, and the hole barrier the Fermi level less its valence edge. The spacing is between the two facing planes of atoms. The work of separation parts the two without letting either relax.", "free_sheet": {"structure": "1T", "lattice_A": [3.684, 3.684], "ionisation_energy_eV": 5.874, "electron_affinity_eV": 4.133}, "values": {"electron_barrier_eV": 1.26, "hole_barrier_eV": 0.482, "work_function_of_slab_underside_eV": 5.586, "vacuum_level_change_on_adding_sheet_eV": -0.193, "rigid_work_of_separation_J_per_m2": 0.294, "spacing_between_outer_planes_A": 3.317}, "cells": [{"contact_thickness": "2 layers", "contact_strains": [0.0378, -0.0392], "area_A2": 164.59, "weight": 1, "values": {"electron_barrier_eV": 1.26, "hole_barrier_eV": 0.482, "work_function_of_slab_underside_eV": 5.586, "vacuum_level_change_on_adding_sheet_eV": -0.193, "rigid_work_of_separation_J_per_m2": 0.294, "spacing_between_outer_planes_A": 3.317}, "largest_force_eV_per_A": 0.027, "structure_from_learned_potential": {"cell_A": [[-11.053, -6.382, 0.0], [3.684, -12.763, 0.0], [0.0, 0.0, 29.851]], "symbols": ["Pt", "Se", "Se", "Pt", "Se", "Se", "Pt", "Se", "Se", "Pt", "Se", "Se", "Pt", "Se", "Se", "Pt", "Se", "Se", "Pt", "Se", "Se", "Pt", "Se", "Se", "Pt", "Se", "Se", "Pt", "Se", "Se", "Pt", "Se", "Se", "Pt", "Se", "Se", "Pt", "Se", "Se", "Pt", "Se", "Se", "Se", "Se", "Se", "Se", "Se", "Se", "Se", "Se", "Se", "Se", "Se", "Se", "Se", "Se", "Se", "Se", "Ta", "Ta", "Ta", "Ta", "Ta", "Ta", "Ta", "Ta", "Ta", "Ta", "Ta", "Ta", "Ta", "Ta", "Ta", "Ta", "Se", "Se", "Se", "Se", "Se", "Se", "Se", "Se", "Se", "Se", "Se", "Se", "Se", "Se", "Se", "Se", "Se", "Se", "Se", "Se", "Se", "Se", "Se", "Se", "Se", "Se", "Se", "Se", "Se", "Se", "Se", "Se", "Ta", "Ta", "Ta", "Ta", "Ta", "Ta", "Ta", "Ta", "Ta", "Ta", "Ta", "Ta", "Ta", "Ta", "Ta", "Ta", "Se", "Se", "Se", "Se", "Se", "Se", "Se", "Se", "Se", "Se", "Se", "Se", "Se", "Se", "Se", "Se"], "positions_A": [[-13.104, -28.389, 21.505], [-13.119, -26.26, 22.841], [-11.259, -27.315, 20.208], [-14.956, -25.197, 21.498], [-14.956, -23.052, 22.8], [-13.116, -24.138, 20.185], [-16.784, -21.997, 21.445], [-16.779, -19.873, 22.777], [-14.937, -20.936, 20.124], [-11.271, -25.185, 21.52], [-11.278, -23.046, 22.836], [-9.438, -24.11, 20.2], [-13.106, -21.992, 21.475], [-13.096, -19.866, 22.803], [-11.255, -20.927, 20.162], [-14.932, -18.808, 21.458], [-14.935, -16.697, 22.819], [-13.074, -17.731, 20.163], [-7.581, -25.175, 21.509], [-7.589, -23.05, 22.851], [-5.75, -24.108, 20.171], [-9.426, -21.986, 21.512], [-9.414, -19.856, 22.838], [-7.584, -20.938, 20.176], [-11.245, -18.8, 21.486], [-11.235, -16.676, 22.821], [-9.403, -17.738, 20.156], [-13.09, -15.613, 21.505], [-13.103, -13.485, 22.843], [-11.26, -14.528, 20.184], [-5.745, -21.999, 21.511], [-5.745, -19.869, 22.841], [-3.901, -20.953, 20.188], [-7.574, -18.806, 21.492], [-7.562, -16.668, 22.801], [-5.739, -17.765, 20.151], [-9.405, -15.607, 21.474], [-9.408, -13.482, 22.811], [-7.578, -14.54, 20.128], [-7.575, -12.422, 21.466], [-7.582, -10.31, 22.828], [-5.724, -11.356, 20.151], [-7.433, -7.158, 16.871], [-4.892, -4.783, 16.853], [-2.378, -2.4, 16.894], [0.152, 0.005, 16.911], [-6.536, -10.346, 16.871], [-3.996, -7.967, 16.82], [-1.461, -5.599, 16.854], [1.072, -3.19, 16.898], [-5.613, -13.548, 16.902], [-3.096, -11.149, 16.858], [-0.567, -8.783, 16.848], [1.979, -6.39, 16.887], [-4.666, -16.738, 16.894], [-2.148, -14.348, 16.888], [0.36, -11.964, 16.89], [2.899, -9.577, 16.898], [-5.981, -8.485, 15.192], [-3.425, -6.086, 15.176], [-0.892, -3.698, 15.225], [-9.425, -7.688, 15.24], [-5.062, -11.684, 15.217], [-2.518, -9.296, 15.176], [0.028, -6.9, 15.202], [-8.508, -10.885, 15.229], [-4.125, -14.858, 15.236], [-1.596, -12.478, 15.218], [0.941, -10.098, 15.221], [-7.577, -14.077, 15.24], [-6.885, -5.283, 15.212], [-4.344, -2.889, 15.217], [1.865, -13.276, 15.245], [-6.654, -17.263, 15.249], [-7.466, -7.161, 13.554], [-4.919, -4.761, 13.542], [-2.372, -2.378, 13.567], [0.15, 0.012, 13.583], [-6.543, -10.371, 13.55], [-4.004, -7.969, 13.523], [-1.444, -5.568, 13.541], [1.076, -3.178, 13.569], [-5.615, -13.562, 13.565], [-3.088, -11.178, 13.541], [-0.53, -8.778, 13.54], [2.005, -6.381, 13.561], [-4.695, -16.734, 13.571], [-2.16, -14.351, 13.56], [0.385, -11.97, 13.565], [2.922, -9.571, 13.575], [-5.603, -6.648, 10.325], [-3.07, -4.254, 10.325], [-0.537, -1.861, 10.325], [-9.058, -5.85, 10.325], [-4.682, -9.838, 10.325], [-2.149, -7.445, 10.325], [0.384, -5.052, 10.325], [-8.136, -9.041, 10.325], [-3.761, -13.029, 10.325], [-1.228, -10.636, 10.325], [1.305, -8.243, 10.325], [-7.215, -12.232, 10.325], [-2.84, -16.22, 10.325], [-0.307, -13.827, 10.325], [2.226, -11.434, 10.325], [-6.294, -15.422, 10.325], [-6.141, -8.509, 8.668], [-3.608, -6.116, 8.668], [-1.075, -3.723, 8.668], [-9.595, -7.711, 8.668], [-5.22, -11.7, 8.668], [-2.687, -9.307, 8.668], [-0.154, -6.913, 8.668], [-8.674, -10.902, 8.668], [-4.298, -14.89, 8.668], [-1.766, -12.497, 8.668], [0.768, -10.104, 8.668], [-7.753, -14.093, 8.668], [-7.062, -5.318, 8.668], [-4.529, -2.925, 8.668], [1.689, -13.295, 8.668], [-6.832, -17.284, 8.668], [-5.603, -6.648, 7.0], [-3.07, -4.254, 7.0], [-0.537, -1.861, 7.0], [-9.058, -5.85, 7.0], [-4.682, -9.838, 7.0], [-2.149, -7.445, 7.0], [0.384, -5.052, 7.0], [-8.136, -9.041, 7.0], [-3.761, -13.029, 7.0], [-1.228, -10.636, 7.0], [1.305, -8.243, 7.0], [-7.215, -12.232, 7.0], [-2.84, -16.22, 7.0], [-0.307, -13.827, 7.0], [2.226, -11.434, 7.0], [-6.294, -15.422, 7.0]]}, "structure_after_dft": {"cell_A": [[-11.053, -6.382, 0.0], [3.684, -12.763, 0.0], [0.0, 0.0, 29.851]], "symbols": ["Pt", "Se", "Se", "Pt", "Se", "Se", "Pt", "Se", "Se", "Pt", "Se", "Se", "Pt", "Se", "Se", "Pt", "Se", "Se", "Pt", "Se", "Se", "Pt", "Se", "Se", "Pt", "Se", "Se", "Pt", "Se", "Se", "Pt", "Se", "Se", "Pt", "Se", "Se", "Pt", "Se", "Se", "Pt", "Se", "Se", "Se", "Se", "Se", "Se", "Se", "Se", "Se", "Se", "Se", "Se", "Se", "Se", "Se", "Se", "Se", "Se", "Ta", "Ta", "Ta", "Ta", "Ta", "Ta", "Ta", "Ta", "Ta", "Ta", "Ta", "Ta", "Ta", "Ta", "Ta", "Ta", "Se", "Se", "Se", "Se", "Se", "Se", "Se", "Se", "Se", "Se", "Se", "Se", "Se", "Se", "Se", "Se", "Se", "Se", "Se", "Se", "Se", "Se", "Se", "Se", "Se", "Se", "Se", "Se", "Se", "Se", "Se", "Se", "Ta", "Ta", "Ta", "Ta", "Ta", "Ta", "Ta", "Ta", "Ta", "Ta", "Ta", "Ta", "Ta", "Ta", "Ta", "Ta", "Se", "Se", "Se", "Se", "Se", "Se", "Se", "Se", "Se", "Se", "Se", "Se", "Se", "Se", "Se", "Se"], "positions_A": [[-13.098, -28.393, 21.484], [-13.11, -26.265, 22.812], [-11.252, -27.327, 20.175], [-14.95, -25.203, 21.476], [-14.948, -23.065, 22.78], [-13.112, -24.146, 20.158], [-16.779, -22.002, 21.44], [-16.773, -19.88, 22.771], [-14.935, -20.938, 20.118], [-11.265, -25.195, 21.491], [-11.272, -23.059, 22.805], [-9.43, -24.119, 20.175], [-13.102, -22.002, 21.457], [-13.09, -19.878, 22.784], [-11.255, -20.934, 20.143], [-14.929, -18.814, 21.454], [-14.931, -16.697, 22.8], [-13.074, -17.739, 20.148], [-7.575, -25.183, 21.488], [-7.583, -23.056, 22.818], [-5.739, -24.118, 20.155], [-9.422, -21.995, 21.486], [-9.41, -19.866, 22.808], [-7.58, -20.942, 20.152], [-11.244, -18.806, 21.468], [-11.234, -16.683, 22.8], [-9.4, -17.742, 20.14], [-13.088, -15.619, 21.486], [-13.1, -13.491, 22.815], [-11.251, -14.538, 20.166], [-5.738, -22.004, 21.486], [-5.74, -19.875, 22.81], [-3.893, -20.959, 20.162], [-7.57, -18.811, 21.47], [-7.559, -16.678, 22.783], [-5.732, -17.765, 20.133], [-9.402, -15.613, 21.463], [-9.404, -13.487, 22.794], [-7.569, -14.545, 20.124], [-7.568, -12.428, 21.459], [-7.577, -10.309, 22.805], [-5.717, -11.366, 20.143], [-7.496, -7.068, 16.81], [-4.946, -4.688, 16.795], [-2.408, -2.337, 16.913], [0.117, 0.094, 16.826], [-6.574, -10.296, 16.874], [-4.051, -7.885, 16.708], [-1.492, -5.52, 16.798], [1.021, -3.157, 16.883], [-5.669, -13.473, 16.926], [-3.172, -11.096, 16.849], [-0.616, -8.687, 16.779], [1.943, -6.319, 16.815], [-4.698, -16.638, 16.846], [-2.193, -14.29, 16.827], [0.309, -11.934, 16.868], [2.812, -9.495, 16.803], [-6.117, -8.495, 15.151], [-3.449, -5.946, 15.125], [-0.987, -3.565, 15.173], [-9.471, -7.742, 15.195], [-5.123, -11.672, 15.178], [-2.545, -9.338, 15.134], [-0.01, -6.794, 15.14], [-8.489, -10.762, 15.179], [-4.229, -14.687, 15.191], [-1.659, -12.373, 15.181], [0.781, -10.124, 15.166], [-7.566, -13.957, 15.183], [-6.943, -5.2, 15.165], [-4.326, -2.78, 15.173], [1.837, -13.288, 15.203], [-6.669, -17.139, 15.2], [-7.522, -7.076, 13.523], [-4.975, -4.673, 13.499], [-2.408, -2.313, 13.457], [0.113, 0.094, 13.58], [-6.578, -10.318, 13.464], [-4.055, -7.897, 13.532], [-1.483, -5.493, 13.479], [1.021, -3.144, 13.489], [-5.666, -13.485, 13.452], [-3.166, -11.13, 13.47], [-0.589, -8.693, 13.495], [1.968, -6.308, 13.518], [-4.724, -16.639, 13.526], [-2.206, -14.293, 13.54], [0.326, -11.946, 13.495], [2.834, -9.497, 13.564], [-5.603, -6.648, 10.39], [-3.07, -4.254, 10.39], [-0.537, -1.861, 10.39], [-9.058, -5.85, 10.39], [-4.682, -9.838, 10.39], [-2.149, -7.445, 10.39], [0.384, -5.052, 10.39], [-8.136, -9.041, 10.39], [-3.761, -13.029, 10.39], [-1.228, -10.636, 10.39], [1.305, -8.243, 10.39], [-7.215, -12.232, 10.39], [-2.84, -16.22, 10.39], [-0.307, -13.827, 10.39], [2.226, -11.434, 10.39], [-6.294, -15.422, 10.39], [-6.141, -8.509, 8.733], [-3.608, -6.116, 8.733], [-1.075, -3.723, 8.733], [-9.595, -7.711, 8.733], [-5.22, -11.7, 8.733], [-2.687, -9.307, 8.733], [-0.154, -6.913, 8.733], [-8.674, -10.902, 8.733], [-4.298, -14.89, 8.733], [-1.766, -12.497, 8.733], [0.768, -10.104, 8.733], [-7.753, -14.093, 8.733], [-7.062, -5.318, 8.733], [-4.529, -2.925, 8.733], [1.689, -13.295, 8.733], [-6.832, -17.284, 8.733], [-5.603, -6.648, 7.064], [-3.07, -4.254, 7.064], [-0.537, -1.861, 7.064], [-9.058, -5.85, 7.064], [-4.682, -9.838, 7.064], [-2.149, -7.445, 7.064], [0.384, -5.052, 7.064], [-8.136, -9.041, 7.064], [-3.761, -13.029, 7.064], [-1.228, -10.636, 7.064], [1.305, -8.243, 7.064], [-7.215, -12.232, 7.064], [-2.84, -16.22, 7.064], [-0.307, -13.827, 7.064], [2.226, -11.434, 7.064], [-6.294, -15.422, 7.064]]}}], "notes_on_the_results": {"notes": ["the contact's top layer has distorted, by up to 0.15 Å, as in a charge density wave that fits this cell or by the sheet's pull, while the slab's bottom was held flat, so the barriers and the step in the vacuum level include any change that this makes in the contact"]}, "run_times": ["starting structure from the learned potential PET-MAD (138 atoms): 44 s on 16 vCPUs (AMD EPYC).", "r²SCAN+rVV10 relaxation in our DFT code (138 atoms): 3,552 s on 60 vCPUs (AMD EPYC).", "r²SCAN+rVV10 single point in our DFT code (138 atoms): 269 s on 60 vCPUs (AMD EPYC).", "r²SCAN+rVV10 single points on the whole and its two parts in our DFT code (138 atoms): 355 s on 60 vCPUs (AMD EPYC)."]}